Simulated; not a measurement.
{"formula": "YF3", "space_group": "P-3c1", "property": "lattice thermal conductivity", "of": {"temperature_K": 600}, "method": {"name": "the phonons' Boltzmann equation with three-phonon, four-phonon and isotope scattering, and wave-like tunnelling between branches, on forces from r²SCAN", "program": "The DFT code, phono3py 4.13 and FourPhonon 1.3, with our own scripts for the force constants", "known_error": "In our tests near 300 K, some in PBEsol, crystals that were too anharmonic for this method or had imaginary modes came out at 0.3 to 4 times the measured value."}, "notes": ["Wavevectors q are in the reciprocal axes of the conventional cell.", "The remaining notes are on the crystal's structure and ground state.", "A real form can lie above another if it is made at high pressure or temperature. DFT can also misrank two forms, as r²SCAN puts rutile above anatase, and hcp Co above bcc.", "The gap of a halide in r²SCAN is typically 25 to 35% too narrow, by our tests."], "caution": "Some of these results are doubtful; see the notes after them.", "structure": {"cell": {"a": 6.765, "c": 6.95}, "sites": [["Y", "6f", 0.3458, 0, 0.25], ["F", "2a", 0, 0, 0.25], ["F", "4d", "1/3", "2/3", 0.1822], ["F", "12g", 0.0675, 0.3742, 0.9211]], "relaxed_in": "r²SCAN", "starting_structure": "a calculated one from the Materials Project"}, "values": {"conductivity_W_per_m_K": null}, "ground_state": {"method": "r²SCAN", "program": "dft", "energy_above_hull_meV_per_atom": 27, "magnetic_order": "none"}, "notes_on_the_results": {"notes": ["The conductivity isn't settled, since at 600 K the calculated widths of its phonons are on average 13.9% of their frequencies, and we trust this perturbation theory only up to 8%. The fitted force constants give no imaginary phonon.", "The solution itself came to 1.55 W/(m K), as a mean over directions. That and the figures below may be far off, and count as no values. In our tests, crystals that were too anharmonic mostly came out at 0.4 to 0.9 times their measured conductivities, but CuI at 4 times. The force constants were fitted to the forces in 58 randomly displaced supercells, with Born charges found by perturbation theory with r²SCAN.", "By direction, the solution came to 1.57 W/(m K) in the plane of a and b, and 1.53 along c.", "The heat capacity is 3.46 MJ/(m³ K). In displacements as large as classical thermal motion's, the cubic forces are 20% of the harmonic ones. The strongest bonds set that figure, which says little of a loosely held atom. Over all the modes, most of which carry little heat, the phonons' widths are on average 13.9% of their frequencies. Four-phonon collisions make 17% of the scattering of those that carry the heat.", "Half of the heat is carried by phonons below 72 cm⁻¹, and nine tenths below 231, in a spectrum that reaches 500. Half is carried by free paths of over 2.8 nm, in modes that hold 0.48% of the heat capacity. Half is carried by phonons that are faster than 2.9 km/s, and half by those that live longer than 0.94 ps. These medians follow whichever modes still carry the heat, so more scattering can raise them.", "By frequency, in steps of 50 cm⁻¹ from zero, the shares of the heat are 31, 40, 10, 5, 5, 2 and 2%, with 4% above 350. By branch, counted from the lowest at each wavevector, the first 6 carry 23, 12, 9, 11, 15 and 3%, and the other 66 together 29%.", "These are the 8 modes with the largest shares of the heat on this mesh of 245 wavevectors, each with its number of equivalent wavevectors, its frequency, speed and lifetime, and their joint share: branch 1 at q = (1/7, 0, 0), ×6, 25 cm⁻¹, 3.1 km/s, 8.7 ps, 8.8%; branch 4 at q = (1/7, 0, 0), ×6, 51 cm⁻¹, 6.0 km/s, 1.8 ps, 6.8%; branch 5 at q = (1/7, 0, 1/5), ×6, 78 cm⁻¹, 5.7 km/s, 1.5 ps, 5.6%; branch 2 at q = (1/7, 0, 0), ×6, 26 cm⁻¹, 3.2 km/s, 4.2 ps, 4.8%; branch 5 at q = (0, 1/7, 1/5), ×6, 79 cm⁻¹, 5.7 km/s, 1.2 ps, 4.4%; branch 1 at q = (0, 1/7, 1/5), ×6, 38 cm⁻¹, 2.8 km/s, 3.8 ps, 3.3%; branch 1 at q = (0, 0, 1/5), ×2, 30 cm⁻¹, 3.0 km/s, 6.6 ps, 3.0%; branch 2 at q = (0, 0, 1/5), ×2, 30 cm⁻¹, 3.0 km/s, 6.6 ps, 3.0%. The modes nearest Γ also stand for the longer waves that the mesh misses, so their shares, and those of the lowest frequencies, depend on the mesh. The four-phonon rates are sampled at random, so the lifetime and share of a mode that is scattered mostly that way can be far off.", "It would be 8% higher without four-phonon scattering, the same with one isotope of each element, and the same by relaxation times, which treat every collision as resisting the flow. Tunnelling between modes gives 65% of it, or 1.0 W/(m K), which is left out of the shares of the heat above. Tunnelling isn't calculated again for any figure in grains, with one isotope or without four-phonon scattering. Our own correction for the longest sound waves, which phono3py's mesh samples poorly, gives 6% of the conductivity. In grains of 100 nm, whose walls scatter every phonon, it is 1.51 W/(m K), or 97% as much.", "At 600 K its phonons are strongly damped. Heat then also shifts their frequencies, which is left out, and can change the value by a third or more.", "A separate calculation of its harmonic spectrum, by frozen waves, found no imaginary mode at its own wavevectors.", "The remaining notes are on the crystal's structure and ground state.", "The crystal lies 27 meV per atom above another structure of this formula, a measured one (COD 4124705) in space group Pnma."]}, "run_times": {"this_property": ["Drawing of randomly displaced supercells: 2 s on 4 vCPUs (AMD EPYC).", "r²SCAN single point, 52 runs: from 8 s (96 atoms, 4 k-points) to 31 s (120 atoms, 2×2×2 k-mesh) on 16 vCPUs (AMD EPYC), summing to 11 min.", "r²SCAN single point, 10 runs: from 10 s (72 atoms, 2 k-points) to 23 s (72 atoms, 4 k-points) on 4 vCPUs, summing to 2.9 min.", "r²SCAN DFPT permittivity and Born charges with their ground state (24 atoms, 48 k-points, 48-point k-mesh for the density and further k-points of its own for the field's response): 10 s on 16 vCPUs (AMD EPYC).", "phono3py and FourPhonon, phonon Boltzmann transport with three-phonon scattering and randomly sampled four-phonon processes, after a fit of force constants to given forces (24 atoms, 245 three-phonon q-points): 3.0 min on 16 vCPUs (AMD EPYC).", "Together these used 4.0 vCPU-hours."]}}